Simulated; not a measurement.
{"formula": "Ta5Nb6W", "space_group": "Immm", "property": "optical response and colour of a metal", "method": {"name": "r²SCAN", "program": "dft", "known_error": "In our tests on 21 metals, its reflectance near 633 nm missed the measured one by 4 percentage points in the median, but by 19 to 28 in copper, TiN and AuAl₂, and in an earlier test by 38 in VN."}, "notes": ["The spectrum is that of independent particles, without local fields or spin–orbit coupling. The free electrons' damping isn't calculated, but taken as 0.1 eV. The transitions between bands are smeared by 0.1 eV, and their lifetimes, which would smooth peaks and dips, are left out.", "A reflectance is a flat surface's at normal incidence, and the colour is that of its mirror reflection in daylight. They and ε are means over polarisations. The film is free-standing and has that mean ε, and the sunlight is AM1.5G. The sphere is far smaller than the wavelength, and a value for a range is a mean over photon energy. The dip is the lowest clear local minimum from 390 to 750 nm, and its place is only rough.", "The lowest plasmon is taken as the first energy at which ε₁ rises through zero with an ε₂ under 2, or under 5 if that zero is sharp. The strongest peak of energy loss can lie far higher. Over 8 eV ε₁ often grazes zero, so the plasmon can be many eV wide, and another zero could have counted. Its energy hasn't been tested against measurement."], "structure": {"cell": {"a": 4.654, "b": 6.579, "c": 13.973}, "sites": [["Ta", "2a", 0, 0, 0], ["Ta", "4i", 0, 0, 0.3309], ["Ta", "4j", 0.5, 0, 0.166], ["Nb", "4h", 0, 0.2439, 0.5], ["Nb", "8l", 0, 0.253, 0.1638], ["W", "2d", 0.5, 0, 0.5]], "relaxed_in": "r²SCAN", "starting_structure": "a calculated one from the Alexandria database"}, "values": {"unscreened_plasma_energy_of_free_electrons_eV": 7.34, "least_unscreened_plasma_energy_over_polarisations_eV": 6.77, "polarisation_of_plasmon_and_onset": "along b", "lowest_plasmon_eV": 11.53, "interband_onset_eV": null, "reflectance_percent": {"450 nm": 50, "550 nm": 48, "633 nm": 50, "650 nm": 51}, "permittivity_at_633_nm": {"ε1": -1.4, "ε2": 14}, "dip_in_reflectance": {"wavelength_nm": 570, "reflectance_percent": 48}, "interband_ε2": {"0.5 eV": 49, "0.75 eV": 16, "1 eV": 9.5, "1.25 eV": 8.8, "1.5 eV": 10, "2 eV": 13, "3 eV": 20, "5 eV": 23}, "plasmonic_quality_−ε1/ε2_at_633_nm": 0.1, "colour_CIELAB": {"L*": 75, "a*": 2, "b*": -2, "C*": 3}, "sunlight_absorbed_by_an_opaque_piece_percent": 32, "daylight_through_a_10_nm_film_percent": 28, "width_of_hyperbolic_range_eV": 0.0, "absorption_of_a_small_sphere_in_water_um2_per_um3": {"400 to 700 nm": 14, "700 to 1350 nm": 5.0}, "mean_interband_ε2_from_800_to_2500_nm": 15}, "ground_state": {"method": "r²SCAN", "program": "dft", "energy_above_hull_meV_per_atom": 24, "magnetic_order": "none"}, "notes_on_the_results": {"notes": ["The free electrons' plasma energy is 7.34 eV (6.8 along a, 8.0 along b and 7.2 along c). The plasmon is given for light polarised along b, where the crystal conducts best. That polarisation's ε₁ first rises through zero at 2.05 eV, but with an ε₂ of 15 that is too damped to count as a plasmon. The lowest zero that is sharp, or has little loss, is the plasmon at 11.53 eV.", "Up to 8 eV, the mean ε₂ of the transitions between bands has local peaks of 19 at 3.0 eV and 23 at 5.1 eV. For light polarised along b, the ε₂ of the transitions between bands is already over 1 at 0.3 eV, the lowest energy that is looked at, so no onset is given. A clear window, in which it stays under 1 just above the plasmon, is looked for only where the plasmon lies under 5 eV.", "Between 0.5 and 5 eV, a small sphere of it in water absorbs with its most prominent peak at 4.03 eV, where its cross-section for each volume is 29 μm² per μm³ and ε is 1.4 + 13i. The sphere's plasmon needs ε₁ near −3.5 and a small ε₂."]}, "run_times": {"this_property": ["r²SCAN single point with independent-particle optics (12 atoms, 320 k-points, 160-point k-mesh for the optics, 207 bands, k·p interpolation between the k-points): 4.8 min on 4 vCPUs (Intel Xeon)."]}}